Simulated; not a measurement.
{"material": "YGe on AlN(10-10)", "family": "contacts to nitride semiconductors", "design": {"semiconductor": "AlN", "face": "(10-10)", "contact": "YGe"}, "name": "YGe on AlN(10-10)", "semiconductor": "AlN", "semiconductor_face": "(10-10)", "contact": "YGe", "contact_structure": "CrB type", "contact_space_group": "Cmcm", "spin": "none, so any magnetic order is left out", "terminating_element": null, "segregated_element": null, "method": "Periodic cells of alternating semiconductor and contact, each with two interfaces and its own orientation of the contact, which takes the strain. The learned potential PET-MAD chose each cell's endings and arrangement. Our DFT code then relaxed all but the semiconductor's middle in r²SCAN (PAW, 480 eV). A barrier joins r²SCAN's Fermi level to the bulk's HSE06 band edges through the electrostatic potential in that middle, with spin–orbit coupling in the valence edge. It and the interface energy are means of the cell's two interfaces. The interface energy is against the bulk semiconductor and the strained contact, whose strain energy is the learned potential's, at the chemical potentials given, which are in the middle of any range that is left free, and against the pure element for any added atoms. That with no reservoir has each cell at the potentials that favour it least, of those that the two crystals allow. A relaxation has settled once its forces are under 0.12 eV/Å and the next step promises under 0.03 eV, or once they are under 0.35 eV/Å and two steps have gained under 0.03 eV.", "check_against_measurements": {"summary": "This method failed its comparison with measurements on such contacts. Against published electron barriers of 13 contacts on GaN and AlN, it was 1.16 eV off (root mean square), though studies of n-type and p-type layers differ by more than that among themselves. Within one study, the difference between two contacts was 1.00 eV off, which is worse than the 0.42 eV of predicting none. AlGaN₂, BN, most compounds and interface energies are unchecked. That comparison came before the search was made to favour stoichiometric faces, and a rerun of most of its cases was still worse than predicting none. The calculated gaps of GaN and AlN are 3.15 and 5.61 eV, against a measured 3.43 (Liu et al., MRS Proceedings) and 6.02 (Physical Review B 82, 075208, 2010). So these values are this method's, and aren't known to be a real contact's.", "properties": {}}, "notes": ["with one cell, the barrier is that of the arrangement found, and another search could give a different one", "every interface is clean and at 0 K; the search lets the outer 3 to 4 Å of each crystal mix, which for a reactive metal can take up most or all of the contact, as that may be only 11 Å thick", "the search is short and can miss the lowest arrangement, and the barriers have no image lowering or band bending", "the k-mesh is shifted to leave out the zone's centre, so states at a band's very edge aren't sampled; a negative barrier means that the Fermi level lies in the band, and its size is rough", "VASP supplied the band edges' small steps from the k-mesh to the true extrema, and the spin–orbit shift", "in choosing the cells, any more or less N than a stoichiometric face has was priced at whichever end of the semiconductor's range of chemical potentials favours it least"], "electron_barrier_eV": 2.29, "hole_barrier_eV": 3.32, "hse06_band_gap_eV": 5.61, "interface_energy_J_per_m2": 1.7, "interface_energy_with_no_reservoir_J_per_m2": 1.7, "values_are": "means over the cells", "cells_without_a_result": 0, "barrier_standard_error_eV": 0.27, "barrier_standard_error_is": "from the 0.27 eV by which such a contact's cells usually scatter", "chemical_potentials_against_the_elements_eV": {"Al": -1.63, "N": -1.63, "Y": -1.0, "Ge": -1.0}, "cells": [{"contact_face": "(110)", "contact_strains_percent": [6.8, -5.0], "area_angstrom2": 46.3, "formula": "Al54Ge16N54Y16", "electron_barrier_eV": 2.29, "hole_barrier_eV": 3.32, "interface_energy_J_per_m2": 1.7, "rough_electron_barriers_at_the_semiconductors_upper_and_lower_faces_from_the_field_in_its_middle_eV": [2.2, 2.39], "k_mesh": [6, 4, 1], "largest_force_eV_per_angstrom": 0.024, "relaxation_settled": true, "thickest_mixed_layer_angstrom": 0.0, "contact_atoms": 32, "contact_atoms_over_3.6_angstrom_from_the_semiconductors": 23, "structure_from_the_learned_potential": {"lattice_angstrom": [[3.106, 4.974, 0.0], [-6.212, 4.974, 0.0], [1.502, 1.344, 40.777]], "species": ["Y", "Y", "Ge", "Ge", "Ge", "Ge", "Y", "Y", "N", "Al", "Al", "N", "N", "Al", "N", "N", "Al", "Al", "N", "Al", "Al", "N", "Al", "N", "N", "Al", "N", "N", "N", "Al", "Al", "Al", "Al", "N", "Al", "N", "Al", "N", "Al", "N", "Al", "N", "Al", "N", "Al", "N", "Al", "N", "Al", "N", "Al", "N", "Al", "N", "Al", "N", "Al", "N", "Al", "N", "Al", "N", "Al", "N", "Al", "N", "Al", "N", "Al", "N", "Al", "N", "Al", "N", "Al", "N", "Al", "N", "Al", "N", "Al", "N", "Al", "N", "Al", "N", "Al", "N", "Al", "N", "Al", "N", "Al", "Al", "Al", "N", "N", "N", "N", "N", "Al", "Al", "Al", "N", "Al", "Al", "N", "N", "Al", "N", "N", "N", "Al", "Al", "N", "Al", "Y", "Y", "Ge", "Ge", "Ge", "Ge", "Y", "Y", "Y", "Y", "Ge", "Ge", "Ge", "Ge", "Y", "Y", "Y", "Y", "Ge", "Ge", "Ge", "Ge", "Y", "Y"], "cartesian_positions_angstrom": [[-2.813, 4.936, -15.776], [0.365, 2.591, -16.008], [-1.056, 7.314, -14.93], [2.01, 5.061, -15.144], [-0.33, 5.062, -13.949], [-5.336, 5.633, -13.694], [-3.386, 7.825, -13.395], [-1.652, 2.433, -13.062], [-3.04, 3.054, -11.226], [-0.03, 4.886, -11.238], [-3.113, 4.875, -11.058], [-3.121, 8.078, -11.199], [-0.078, 3.031, -11.208], [-6.157, 4.993, -11.201], [-1.552, 5.572, -10.366], [1.539, 5.561, -10.402], [-4.694, 7.482, -10.337], [-1.539, 7.465, -10.374], [-4.637, 5.573, -10.301], [-1.552, 2.486, -10.197], [-1.546, 4.991, -8.494], [1.541, 3.077, -8.541], [1.547, 4.961, -8.52], [-1.545, 8.041, -8.558], [-1.556, 3.094, -8.467], [-4.66, 4.964, -8.483], [0.007, 5.575, -7.64], [-0.01, 0.593, -7.643], [-3.105, 5.571, -7.63], [-3.107, 7.47, -7.634], [0.008, 2.494, -7.598], [-0.013, 7.471, -7.6], [-3.105, 4.988, -5.812], [-3.11, 3.09, -5.831], [-0.003, 0.009, -5.817], [-3.105, 8.059, -5.85], [0.002, 4.987, -5.816], [0.003, 3.09, -5.831], [-1.553, 7.475, -4.931], [-1.553, 5.576, -4.931], [1.553, 2.501, -4.931], [-4.659, 5.576, -4.931], [-1.553, 2.501, -4.931], [1.553, 5.576, -4.931], [-1.553, 4.988, -3.138], [-1.553, 3.089, -3.138], [-4.659, 4.988, -3.138], [-1.553, 8.062, -3.138], [1.553, 4.988, -3.138], [1.553, 3.089, -3.138], [-3.106, 2.501, -2.242], [0.0, 5.576, -2.242], [-3.106, 7.475, -2.242], [-3.106, 5.576, -2.242], [0.0, 2.501, -2.242], [0.0, 0.602, -2.242], [0.0, 4.988, -0.448], [0.0, 3.089, -0.448], [-3.106, 4.988, -0.448], [-3.106, 3.089, -0.448], [0.0, 0.014, -0.448], [-3.106, 8.062, -0.448], [-1.553, 2.501, 0.448], [1.553, 5.576, 0.448], [-1.553, 7.475, 0.448], [-1.553, 5.576, 0.448], [1.553, 2.501, 0.448], [-4.659, 5.576, 0.448], [1.553, 4.988, 2.242], [1.553, 3.089, 2.242], [-1.553, 4.988, 2.242], [-1.553, 3.089, 2.242], [-4.659, 4.988, 2.242], [-1.553, 8.062, 2.242], [0.0, 2.501, 3.138], [0.0, 0.602, 3.138], [-3.106, 2.501, 3.138], [0.0, 5.576, 3.138], [-3.106, 7.475, 3.138], [-3.106, 5.576, 3.138], [0.0, 0.014, 4.931], [-3.106, 8.062, 4.931], [0.0, 4.988, 4.931], [0.0, 3.089, 4.931], [-3.106, 4.988, 4.931], [-3.106, 3.089, 4.931], [1.553, 2.505, 5.819], [-4.659, 5.579, 5.822], [-1.552, 2.5, 5.82], [1.55, 5.576, 5.839], [-1.553, 7.469, 5.819], [-1.551, 5.573, 5.841], [-4.658, 4.979, 7.58], [-1.542, 4.98, 7.618], [1.545, 4.99, 7.617], [-1.555, 3.082, 7.641], [1.557, 3.094, 7.638], [-1.553, 8.055, 7.646], [-3.118, 5.574, 8.488], [0.017, 0.608, 8.486], [0.004, 7.442, 8.51], [0.006, 2.512, 8.519], [-3.113, 7.464, 8.514], [-0.001, 5.554, 8.558], [-3.129, 4.977, 10.228], [-3.078, 9.946, 10.221], [-3.093, 3.078, 10.356], [0.005, 3.086, 10.362], [0.006, 4.987, 10.387], [-3.123, 8.048, 10.382], [1.619, 5.585, 11.162], [-1.613, 5.561, 11.189], [-1.539, 2.459, 11.193], [-1.537, 7.439, 11.209], [-4.653, 5.498, 11.276], [-4.694, 7.41, 11.269], [2.796, 5.171, 13.068], [-2.827, 5.188, 13.099], [-1.214, 7.609, 13.855], [1.114, 2.887, 13.844], [-1.525, 2.681, 14.267], [-4.738, 4.743, 15.187], [0.073, 5.064, 15.606], [-3.164, 7.359, 15.995], [0.0, 1.485, 16.816], [-2.97, 3.68, 16.942], [1.702, 4.066, 17.909], [-1.41, 6.23, 17.987], [-3.905, 5.999, 18.713], [-0.68, 3.726, 18.658], [-2.218, 8.603, 19.75], [0.963, 6.232, 19.734], [1.01, 2.666, 20.84], [-2.176, 5.066, 20.866], [2.664, 5.242, 21.886], [-0.511, 7.561, 21.92], [-2.937, 7.286, 22.737], [0.182, 5.011, 22.644], [-4.351, 4.843, 23.679], [-1.243, 2.569, 23.62]]}, "structure_relaxed_in_r2scan": {"lattice_angstrom": [[3.106, 4.974, 0.0], [-6.212, 4.974, 0.0], [1.527, 1.364, 40.767]], "species": ["Y", "Y", "Ge", "Ge", "Ge", "Ge", "Y", "Y", "N", "Al", "Al", "N", "N", "Al", "N", "N", "Al", "Al", "N", "Al", "Al", "N", "Al", "N", "N", "Al", "N", "N", "N", "Al", "Al", "Al", "Al", "N", "Al", "N", "Al", "N", "Al", "N", "Al", "N", "Al", "N", "Al", "N", "Al", "N", "Al", "N", "Al", "N", "Al", "N", "Al", "N", "Al", "N", "Al", "N", "Al", "N", "Al", "N", "Al", "N", "Al", "N", "Al", "N", "Al", "N", "Al", "N", "Al", "N", "Al", "N", "Al", "N", "Al", "N", "Al", "N", "Al", "N", "Al", "N", "Al", "N", "Al", "N", "Al", "Al", "Al", "N", "N", "N", "N", "N", "Al", "Al", "Al", "N", "Al", "Al", "N", "N", "Al", "N", "N", "N", "Al", "Al", "N", "Al", "Y", "Y", "Ge", "Ge", "Ge", "Ge", "Y", "Y", "Y", "Y", "Ge", "Ge", "Ge", "Ge", "Y", "Y", "Y", "Y", "Ge", "Ge", "Ge", "Ge", "Y", "Y"], "cartesian_positions_angstrom": [[-2.852, 4.947, -15.722], [0.333, 2.559, -16.006], [-1.072, 7.316, -14.915], [1.914, 5.002, -15.082], [-0.412, 5.07, -13.889], [-5.412, 5.649, -13.666], [-3.413, 7.797, -13.352], [-1.713, 2.429, -13.045], [-3.041, 3.079, -11.185], [-0.039, 4.911, -11.239], [-3.111, 4.928, -11.193], [-3.12, 8.102, -11.158], [-0.064, 3.062, -11.156], [-6.153, 5.006, -11.196], [-1.561, 5.588, -10.347], [1.542, 5.587, -10.385], [-4.69, 7.488, -10.328], [-1.532, 7.482, -10.372], [-4.626, 5.585, -10.297], [-1.552, 2.516, -10.196], [-1.555, 5.004, -8.524], [1.547, 3.09, -8.514], [1.55, 4.976, -8.544], [-1.546, 8.053, -8.531], [-1.555, 3.105, -8.445], [-4.65, 4.975, -8.512], [0.006, 5.58, -7.636], [-0.005, 0.6, -7.638], [-3.104, 5.579, -7.62], [-3.104, 7.478, -7.637], [0.01, 2.502, -7.604], [-0.013, 7.478, -7.606], [-3.105, 4.989, -5.827], [-3.11, 3.09, -5.816], [-0.002, 0.011, -5.834], [-3.105, 8.061, -5.833], [0.001, 4.988, -5.833], [0.003, 3.09, -5.817], [-1.553, 7.475, -4.931], [-1.553, 5.576, -4.931], [1.553, 2.501, -4.931], [-4.659, 5.576, -4.931], [-1.553, 2.501, -4.931], [1.553, 5.576, -4.931], [-1.553, 4.988, -3.138], [-1.553, 3.089, -3.138], [-4.659, 4.988, -3.138], [-1.553, 8.062, -3.138], [1.553, 4.988, -3.138], [1.553, 3.089, -3.138], [-3.106, 2.501, -2.242], [0.0, 5.576, -2.242], [-3.106, 7.475, -2.242], [-3.106, 5.576, -2.242], [0.0, 2.501, -2.242], [0.0, 0.602, -2.242], [0.0, 4.988, -0.448], [0.0, 3.089, -0.448], [-3.106, 4.988, -0.448], [-3.106, 3.089, -0.448], [0.0, 0.014, -0.448], [-3.106, 8.062, -0.448], [-1.553, 2.501, 0.448], [1.553, 5.576, 0.448], [-1.553, 7.475, 0.448], [-1.553, 5.576, 0.448], [1.553, 2.501, 0.448], [-4.659, 5.576, 0.448], [1.553, 4.988, 2.242], [1.553, 3.089, 2.242], [-1.553, 4.988, 2.242], [-1.553, 3.089, 2.242], [-4.659, 4.988, 2.242], [-1.553, 8.062, 2.242], [0.0, 2.501, 3.138], [0.0, 0.602, 3.138], [-3.106, 2.501, 3.138], [0.0, 5.576, 3.138], [-3.106, 7.475, 3.138], [-3.106, 5.576, 3.138], [0.0, 0.014, 4.931], [-3.106, 8.062, 4.931], [0.0, 4.988, 4.931], [0.0, 3.089, 4.931], [-3.106, 4.988, 4.931], [-3.106, 3.089, 4.931], [1.553, 2.506, 5.832], [-4.658, 5.579, 5.811], [-1.553, 2.501, 5.832], [1.551, 5.576, 5.828], [-1.553, 7.47, 5.832], [-1.551, 5.573, 5.83], [-4.658, 4.984, 7.586], [-1.543, 4.986, 7.625], [1.545, 4.995, 7.625], [-1.557, 3.086, 7.634], [1.554, 3.097, 7.633], [-1.552, 8.058, 7.639], [-3.118, 5.58, 8.473], [0.017, 0.614, 8.472], [0.004, 7.448, 8.531], [0.001, 2.518, 8.534], [-3.113, 7.472, 8.532], [-0.001, 5.562, 8.54], [-3.132, 4.988, 10.232], [-3.078, 9.96, 10.23], [-3.098, 3.09, 10.343], [-0.003, 3.102, 10.345], [0.007, 4.999, 10.397], [-3.122, 8.063, 10.358], [1.621, 5.602, 11.138], [-1.614, 5.576, 11.157], [-1.544, 2.472, 11.216], [-1.542, 7.452, 11.223], [-4.652, 5.531, 11.239], [-4.698, 7.438, 11.271], [2.824, 5.201, 13.087], [-2.811, 5.21, 13.102], [-1.25, 7.65, 13.824], [1.123, 2.929, 13.784], [-1.539, 2.678, 14.232], [-4.723, 4.736, 15.209], [0.047, 5.087, 15.631], [-3.181, 7.402, 16.01], [-0.017, 1.438, 16.86], [-2.98, 3.74, 17.035], [1.687, 4.067, 17.922], [-1.399, 6.296, 17.982], [-3.902, 6.076, 18.722], [-0.694, 3.626, 18.733], [-2.233, 8.661, 19.771], [0.944, 6.249, 19.778], [0.998, 2.639, 20.868], [-2.19, 5.07, 20.846], [2.651, 5.227, 21.919], [-0.52, 7.606, 21.917], [-2.935, 7.326, 22.741], [0.142, 5.008, 22.677], [-4.358, 4.918, 23.695], [-1.254, 2.575, 23.626]]}}], "run_times": ["structure search with the learned potential PET-MAD (140 atoms): 722 s on 16 vCPUs (AMD EPYC).", "r²SCAN relaxation in our DFT code (140 atoms): 172 s on 16 vCPUs (AMD EPYC).", "r²SCAN single point in our DFT code (140 atoms): 514 s on 16 vCPUs (AMD EPYC)."]}